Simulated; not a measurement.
{"formula": "Tl2BaNbCl8", "space_group": "P2/m", "property": "magnetic ground state among collinear orders", "method": {"name": "r²SCAN+rVV10", "program": "dft", "known_error": "On insulators without a U in our tests, it told rightly whether a magnet has a net moment or is an antiferromagnet in 124 of 135, missed measured ordered moments by 0.4 μB on average, and gave an order to 9 of 22 that really have none. Its competing phases and elements may have used any of our builds. Put on one zero, their energies agreed within 0.13 meV per atom in nine of ten, but about one magnetic run in fifty ended in another state."}, "notes": ["The moments are spins alone, and a site's is that within a sphere whose radius is about 0.4 of its atom's shortest bond. That holds only a third to three quarters of a 4d or 5d ion's spin.", "The values with spin–orbit coupling rest on a further run, with no atom moved and the spins started along c. All the others leave it out.", "Without a U, the gap in r²SCAN+rVV10 of a compound with moments on an open d shell can be several times too narrow."], "caution": "Some of these results are doubtful; see the notes after them.", "values": {"magnetic_order": "antiferromagnetic", "kind_of_order_is_decided_in_this_method": true, "net_moment_μB_per_formula_unit": 0.0, "site_moments_μB": {"Nb": [0.62, -0.62]}, "with_spin_orbit": {"sizes_of_spin_moments_μB": {"Nb": 0.62}}, "without_it_on_the_same_k_points": {"sizes_of_spin_moments_μB": {"Nb": 0.62}}, "list_of_orders": [{"order": "the ground state's order (spins opposed in all of the Nb–Nb pairs at 5.68 Å, all at 7.45 Å and all at 8.96 Å)", "energy_meV_per_magnetic_atom": -1.0}, {"order": "spins opposed in none of the Nb–Nb pairs at 5.68 Å, all at 7.45 Å and all at 8.96 Å", "energy_meV_per_magnetic_atom": -1.0}, {"order": "spins opposed in all of the Nb–Nb pairs at 5.68 Å, none at 7.45 Å and all at 8.96 Å", "energy_meV_per_magnetic_atom": -0.8}, {"order": "spins opposed in none of the Nb–Nb pairs at 5.68 Å, none at 7.45 Å and all at 8.96 Å", "energy_meV_per_magnetic_atom": -0.6}, {"order": "parallel spins", "energy_meV_per_magnetic_atom": 0}]}, "structure": {"cell": {"a": 5.682, "b": 8.956, "c": 7.451, "beta": 106.22}, "sites": [["Tl", "2i", 0, 0.2552, 0], ["Ba", "1g", 0.5, 0, 0.5], ["Nb", "1h", 0.5, 0.5, 0.5], ["Cl", "2m", -0.0335, 0, 0.2537], ["Cl", "2n", 0.0891, 0.5, 0.3205], ["Cl", "4o", 0.4344, 0.3, 0.7109]], "relaxed_in": "r²SCAN+rVV10", "starting_structure": "a calculated one from the Alexandria database"}, "ground_state": {"method": "r²SCAN+rVV10", "program": "dft", "energy_above_hull_meV_per_atom": 101}, "notes_on_the_results": {"notes": ["By their coarse meshes of k-points, the list's energies can be several meV off.", "The crystal's relaxation moved far from the starting structure.", "Spins are opposed in all of the Nb–Nb pairs at 5.68 Å and in all at 7.45 Å. The spins form alternating (1 1 −1) layers, 4.4 Å apart.", "This is the lowest state found from 13 collinear starts. The list's distances and energies, per Nb, are from rougher runs with fewer k-points, on the structure relaxed from parallel spins. With the full k-points, and relaxed only where that promised a gain, this state lies 1.0 meV per Nb below parallel spins. Relaxing this order promised next to no gain, so its structure is the one to which the parallel start relaxed. The list leaves out further states, from −0.5 up."]}}